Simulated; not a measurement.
{"formula": "La2Rh2Cu", "space_group": "C2/c", "property": "optical response and colour of a metal", "method": {"name": "r²SCAN", "program": "dft", "known_error": "In our tests on 21 metals, its reflectance near 633 nm missed the measured one by 4 percentage points in the median, but by 19 to 28 in copper, TiN and AuAl₂, and in an earlier test by 38 in VN."}, "notes": ["The spectrum is that of independent particles, without local fields or spin–orbit coupling. The free electrons' damping isn't calculated, but taken as 0.1 eV. The transitions between bands are smeared by 0.1 eV, and their lifetimes, which would smooth peaks and dips, are left out.", "A reflectance is a flat surface's at normal incidence, and the colour is that of its mirror reflection in daylight. They and ε are means over polarisations. The film is free-standing and has that mean ε, and the sunlight is AM1.5G. The sphere is far smaller than the wavelength, and a value for a range is a mean over photon energy.", "r²SCAN puts the filled d bands of Cu too high, so any transitions from them begin too low, in a true metal by some tenths of an eV. r²SCAN misplaces the f levels of La, so the transitions from or to them are unreliable.", "The lowest plasmon is taken as the first energy at which ε₁ rises through zero with an ε₂ under 2, or under 5 if that zero is sharp. The strongest peak of energy loss can lie far higher. Over 8 eV ε₁ often grazes zero, so the plasmon can be many eV wide, and another zero could have counted. Its energy hasn't been tested against measurement."], "structure": {"cell": {"a": 10.04, "b": 5.451, "c": 8.152, "beta": 107.43}, "sites": [["La", "8f", 0.1471, 0.1503, 0.1502], ["Rh", "8f", 0.1293, 0.3608, 0.519], ["Cu", "4e", 0, 0.6414, 0.25]], "relaxed_in": "r²SCAN", "starting_structure": "a calculated one from the Alexandria database"}, "values": {"unscreened_plasma_energy_of_free_electrons_eV": 2.86, "least_unscreened_plasma_energy_over_polarisations_eV": 2.69, "polarisation_of_plasmon_and_onset": "in the direction in which the crystal conducts best", "lowest_plasmon_eV": 10.8, "interband_onset_eV": null, "reflectance_percent": {"450 nm": 52, "550 nm": 52, "633 nm": 53, "650 nm": 53}, "permittivity_at_633_nm": {"ε1": 2.9, "ε2": 22}, "interband_ε2": {"0.5 eV": 48, "0.75 eV": 35, "1 eV": 31, "1.25 eV": 30, "1.5 eV": 27, "2 eV": 21, "3 eV": 17, "5 eV": 8.6}, "colour_CIELAB": {"L*": 77, "a*": 0, "b*": 0, "C*": 0}, "sunlight_absorbed_by_an_opaque_piece_percent": 45, "daylight_through_a_10_nm_film_percent": 21, "width_of_hyperbolic_range_eV": 0.0, "absorption_of_a_small_sphere_in_water_um2_per_um3": {"400 to 700 nm": 13, "700 to 1350 nm": 4.7}, "mean_interband_ε2_from_800_to_2500_nm": 32}, "ground_state": {"method": "r²SCAN", "program": "dft", "energy_above_hull_meV_per_atom": 64, "magnetic_order": "none"}, "notes_on_the_results": {"notes": ["The free electrons' plasma energy is 2.86 eV (3.1 nearly perpendicular to the bc plane, 2.8 along b and 2.7 at 3° from c). The plasmon is given for light polarised in the direction in which the crystal conducts best. That polarisation's ε₁ first rises through zero at 0.73 eV, but with an ε₂ of 38 that is too damped to count as a plasmon. The lowest zero that is sharp, or has little loss, is the plasmon at 10.80 eV.", "For light polarised in the direction in which the crystal conducts best, the ε₂ of the transitions between bands is already over 1 at 0.3 eV, the lowest energy that is looked at, so no onset is given. A clear window, in which it stays under 1 just above the plasmon, is looked for only where the plasmon lies under 5 eV.", "At 633 nm, by axis, ε is −1.8 + 23i along c, 4.4 + 20i perpendicular to the bc plane and 6.3 + 22i along b. Depending on the polarisation, the reflectance runs from 49 to 57%, a contrast of 8 points.", "The absorption of a small sphere of it in water has no strong, clear peak between 0.5 and 5 eV, but rises to 64 μm² per μm³ by 5 eV. The sphere's plasmon needs ε₁ near −3.5 and a small ε₂.", "From 1.84 eV to 3.25 eV, ε₁ is negative for one polarisation and positive for another, and that is the widest of several such stretches. But to count as hyperbolic it has to be larger in size than ε₂ in both, and no such range is 0.05 eV wide. Within that stretch it comes nearest at 2.44 eV, where ε is −1.8 + 18i at 4° from c and 4.0 + 19i nearly perpendicular to the bc plane."]}, "run_times": {"this_property": ["r²SCAN single point with independent-particle optics (10 atoms, 300 k-points, 150-point k-mesh for the optics, 205 bands, k·p interpolation between the k-points): 99 s on 16 vCPUs (Intel Xeon)."]}}